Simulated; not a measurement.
{"material": "amorphous Y₀.₇Al₀.₃O₁.₂₉N₀.₁₄ on 4H-SiC", "family": "amorphous insulators on GaN and silicon carbide", "design": {"channel": "4H-SiC", "host": "Y", "guest": "Al", "share": 0.3, "nitrogen": 0.1}, "what": "one cell of amorphous Y₀.₇Al₀.₃O₁.₂₉N₀.₁₄", "formula": "Al13Y31N6O57", "method": "Quenched from the melt with the learned potential PET-MAD, which also gave the vibrations, and relaxed with its cell in r²SCAN (our DFT code). The gap with vibrations is from one snapshot, so its difference from the gap at rest is noisy. A gap is at Γ. It passes over one filled level for every 20 anions, and up to as many empty ones that are spread over fewer than ten atoms. The optical permittivity is from r²SCAN in VASP.", "check_against_measurements": {"summary": "Barriers for holes were compared with 18 photoemission values from three groups, mostly of simple oxides on GaN. A change of insulator within one group's values was 0.63 eV off, against 1.03 eV for predicting no change, but among the metal oxides alone it was hardly better than predicting no change. Barriers for electrons failed the same check (1.6 eV off, no better than no change), and oxynitrides, the interface's own dipole and the other properties are unchecked.", "properties": {"barrier for holes": {"bar": "missed, with an error in a change of 0.63 eV, where 0.5 was allowed and predicting no change gives 1.03", "least_change_taken_as_resolved": "0.65 eV"}}, "failed": {"barrier for electrons": "an error in a change of 1.63 eV, against a bar of 0.50 and 1.60 for predicting no change"}}, "known_limit": "Against 12 measured cases on GaN and SiC, ten of this method's conduction edges were within about 0.8 eV, as often high as low. MgO's was about 3 eV too low, and that of an oxide of Al and Ti 1.5 eV too high. So a change in the barrier for electrons between insulators was no better than predicting none.", "caveats": ["By our own rule, a cell is partly crystallised if its cations' strongest Bragg peak is over half a perfect crystal's. Glassy ones have 0.15 to 0.4 of it, and some lie between.", "The hybrid's gaps of these glasses can miss those of real films by about 2 eV either way. Silica's is 9.9 eV against a measured 8.9 (Afanas'ev and Stesmans, 2000), and MgO's barriers on GaN are 2.3 eV for holes and 0.1 for electrons, against a measured 1.2 and 2.8 (Supardan and colleagues, 2019)."], "quench_ps": 13.8, "partly_crystallised": false, "density_g_cm3": 4.333, "optical_permittivity_zz": 3.595, "gap_ev": {"r2scan": 3.376, "hse06": 4.182, "dielectric_dependent_pbe0": 5.126, "dielectric_dependent_pbe0_with_vibrations": 5.127}, "cations": {"Al": {"anions_around": 4.154, "median_bond_angstrom": 1.798}, "Y": {"anions_around": 6.258, "median_bond_angstrom": 2.303}}, "largest_force_left_ev_angstrom": 0.031, "structure_from_learned_potential": {"lattice_angstrom": [[11.654, 0.0, 0.0], [0.0, 11.654, 0.0], [0.0, 0.0, 11.654]], "sites_fractional": [["Y", 0.0379, 0.8174, 0.4661], ["Al", 0.7738, 0.682, 0.0024], ["Y", 0.9208, 0.0183, 0.6396], ["O", 0.8751, 0.9256, 0.483], ["Al", 0.6777, 0.4858, 0.5333], ["O", 0.0792, 0.6637, 0.5636], ["Al", 0.3672, 0.133, 0.0549], ["Y", 0.9332, 0.2325, 0.2126], ["O", 0.0117, 0.1522, 0.0661], ["O", 0.6226, 0.3494, 0.5859], ["O", 0.074, 0.2044, 0.3451], ["Y", 0.1527, 0.2797, 0.0169], ["Y", 0.7404, 0.7728, 0.5266], ["O", 0.7255, 0.9082, 0.3025], ["O", 0.1097, 0.0364, 0.5442], ["O", 0.4158, 0.3747, 0.7166], ["O", 0.3398, 0.6358, 0.5009], ["N", 0.0489, 0.8872, 0.0986], ["Al", 0.1926, 0.9378, 0.638], ["Y", 0.0867, 0.9689, 0.9161], ["Al", 0.2259, 0.6619, 0.5994], ["Al", 0.0312, 0.7443, 0.0349], ["O", 0.5463, 0.9432, 0.8573], ["O", 0.0421, 0.5342, 0.338], ["Y", 0.6823, 0.3741, 0.2843], ["O", 0.0758, 0.3981, 0.5286], ["O", 0.085, 0.6032, 0.0364], ["Al", 0.3579, 0.1524, 0.6126], ["Y", 0.8012, 0.2669, 0.5723], ["O", 0.2127, 0.9407, 0.7868], ["O", 0.7965, 0.4188, 0.4531], ["Y", 0.5952, 0.0586, 0.5743], ["O", 0.8919, 0.7069, 0.442], ["N", 0.0561, 0.3341, 0.8548], ["O", 0.7204, 0.246, 0.9362], ["O", 0.8007, 0.8531, 0.7175], ["Y", 0.4302, 0.8157, 0.5538], ["O", 0.5413, 0.784, 0.1908], ["Y", 0.4234, 0.1053, 0.3122], ["Y", 0.1187, 0.5179, 0.8653], ["O", 0.748, 0.2047, 0.2444], ["O", 0.5047, 0.9562, 0.397], ["O", 0.0303, 0.7778, 0.8887], ["N", 0.7386, 0.5983, 0.6273], ["Y", 0.1184, 0.2894, 0.6682], ["Y", 0.3718, 0.0331, 0.8238], ["O", 0.9264, 0.0417, 0.8386], ["O", 0.5758, 0.493, 0.4184], ["O", 0.7318, 0.1239, 0.7064], ["O", 0.9603, 0.5465, 0.7261], ["Y", 0.442, 0.6069, 0.3533], ["Y", 0.1344, 0.0395, 0.1747], ["O", 0.5752, 0.4589, 0.8641], ["O", 0.3031, 0.2298, 0.1572], ["O", 0.0382, 0.8736, 0.6512], ["O", 0.336, 0.4386, 0.343], ["O", 0.5002, 0.7171, 0.9593], ["N", 0.2384, 0.0642, 0.0001], ["O", 0.7253, 0.813, 0.9527], ["Y", 0.976, 0.5267, 0.171], ["Y", 0.4492, 0.3515, 0.4783], ["O", 0.7975, 0.5869, 0.8872], ["O", 0.9212, 0.0336, 0.2691], ["Y", 0.8967, 0.2349, 0.8463], ["Y", 0.1527, 0.3844, 0.3578], ["Y", 0.5577, 0.9026, 0.0403], ["O", 0.3414, 0.9993, 0.6194], ["O", 0.457, 0.7024, 0.7064], ["O", 0.2433, 0.0401, 0.3345], ["O", 0.2357, 0.814, 0.5619], ["O", 0.4414, 0.5708, 0.1687], ["O", 0.2341, 0.5919, 0.7338], ["Al", 0.1659, 0.1234, 0.4349], ["Y", 0.7441, 0.99, 0.8515], ["Y", 0.4103, 0.5454, 0.8145], ["Y", 0.4081, 0.3861, 0.1612], ["O", 0.9553, 0.204, 0.6575], ["O", 0.2731, 0.1956, 0.7447], ["O", 0.4594, 0.1673, 0.4949], ["Y", 0.9514, 0.7357, 0.7347], ["N", 0.2881, 0.4159, 0.9299], ["O", 0.831, 0.4084, 0.1578], ["O", 0.5074, 0.2851, 0.3081], ["O", 0.5711, 0.7405, 0.4221], ["O", 0.6741, 0.6048, 0.0858], ["Y", 0.705, 0.4354, 0.9917], ["Al", 0.5842, 0.854, 0.3197], ["Al", 0.8133, 0.0143, 0.3745], ["Y", 0.6418, 0.1726, 0.0955], ["O", 0.2516, 0.2265, 0.5145], ["O", 0.0776, 0.3676, 0.1698], ["O", 0.4881, 0.1434, 0.7076], ["O", 0.5967, 0.8784, 0.6204], ["N", 0.4864, 0.0601, 0.1282], ["O", 0.5887, 0.3619, 0.1151], ["Al", 0.8119, 0.5202, 0.7483], ["Al", 0.3464, 0.3025, 0.8354], ["O", 0.4288, 0.2056, 0.9282], ["O", 0.7901, 0.3699, 0.7488], ["Al", 0.5334, 0.6595, 0.0941], ["Y", 0.6035, 0.767, 0.7873], ["Y", 0.8571, 0.9092, 0.1425], ["Y", 0.5961, 0.293, 0.7721], ["O", 0.7544, 0.115, 0.4715], ["Y", 0.953, 0.5384, 0.5071], ["O", 0.8897, 0.7102, 0.0962], ["O", 0.728, 0.0111, 0.0444]]}, "structure_after_r2scan": {"lattice_angstrom": [[11.552, -0.002, -0.224], [-0.002, 11.982, -0.282], [-0.224, -0.282, 11.371]], "sites_fractional": [["Y", 0.0505, 0.7837, 0.4484], ["Al", 0.7727, 0.6823, 0.0029], ["Y", 0.9206, 0.0137, 0.6098], ["O", 0.9163, 0.9173, 0.4299], ["Al", 0.6716, 0.4804, 0.5558], ["O", 0.1108, 0.6672, 0.5941], ["Al", 0.3654, 0.1297, 0.0583], ["Y", 0.9282, 0.2436, 0.2082], ["O", 0.0029, 0.1712, 0.0517], ["O", 0.6197, 0.3441, 0.5889], ["O", 0.0787, 0.2131, 0.3366], ["Y", 0.1518, 0.2844, 0.0187], ["Y", 0.7181, 0.7501, 0.5521], ["O", 0.7193, 0.9128, 0.271], ["O", 0.1144, 0.0778, 0.5554], ["O", 0.4194, 0.3522, 0.7307], ["O", 0.3367, 0.6498, 0.5001], ["N", 0.0532, 0.8935, 0.0883], ["Al", 0.1883, 0.9528, 0.6094], ["Y", 0.0909, 0.96, 0.8988], ["Al", 0.2611, 0.6558, 0.6356], ["Al", 0.0358, 0.7475, 0.0293], ["O", 0.5246, 0.9254, 0.8693], ["O", 0.0475, 0.5591, 0.3512], ["Y", 0.6798, 0.3805, 0.2965], ["O", 0.08, 0.3888, 0.5321], ["O", 0.0874, 0.6081, 0.0365], ["Al", 0.369, 0.1561, 0.6174], ["Y", 0.7973, 0.2618, 0.573], ["O", 0.2123, 0.9402, 0.7638], ["O", 0.7983, 0.4258, 0.4783], ["Y", 0.5963, 0.047, 0.5733], ["O", 0.8915, 0.6983, 0.5126], ["N", 0.0602, 0.3366, 0.851], ["O", 0.7325, 0.2581, 0.9467], ["O", 0.8137, 0.8655, 0.6841], ["Y", 0.4064, 0.8362, 0.5271], ["O", 0.5251, 0.7888, 0.1812], ["Y", 0.427, 0.1092, 0.3143], ["Y", 0.1009, 0.5201, 0.8556], ["O", 0.7455, 0.2192, 0.2499], ["O", 0.5114, 0.9563, 0.3973], ["O", 0.0405, 0.7693, 0.8785], ["N", 0.6995, 0.5979, 0.663], ["Y", 0.1185, 0.2688, 0.6649], ["Y", 0.3687, 0.0249, 0.8192], ["O", 0.9228, 0.0317, 0.8318], ["O", 0.5726, 0.4938, 0.4336], ["O", 0.7286, 0.1262, 0.7096], ["O", 0.9496, 0.5558, 0.7248], ["Y", 0.4404, 0.6008, 0.3594], ["Y", 0.1283, 0.051, 0.1683], ["O", 0.5832, 0.4485, 0.8743], ["O", 0.3018, 0.2264, 0.1629], ["O", 0.0458, 0.8829, 0.6244], ["O", 0.3356, 0.4396, 0.3443], ["O", 0.48, 0.6803, 0.9487], ["N", 0.2347, 0.0659, 0.992], ["O", 0.7211, 0.8041, 0.9398], ["Y", 0.9803, 0.5382, 0.1737], ["Y", 0.4473, 0.3472, 0.4826], ["O", 0.8159, 0.567, 0.9141], ["O", 0.911, 0.0521, 0.2412], ["Y", 0.8993, 0.2235, 0.8527], ["Y", 0.1559, 0.3912, 0.3586], ["Y", 0.5682, 0.9131, 0.052], ["O", 0.3427, 0.0073, 0.6056], ["O", 0.3765, 0.7486, 0.6993], ["O", 0.2455, 0.0526, 0.3278], ["O", 0.22, 0.8555, 0.4896], ["O", 0.4451, 0.5656, 0.1692], ["O", 0.251, 0.5579, 0.7482], ["Al", 0.1719, 0.1363, 0.4306], ["Y", 0.7387, 0.9733, 0.8274], ["Y", 0.408, 0.513, 0.8573], ["Y", 0.4056, 0.3832, 0.1572], ["O", 0.9472, 0.1978, 0.6594], ["O", 0.2763, 0.1869, 0.7484], ["O", 0.4736, 0.1673, 0.502], ["Y", 0.9652, 0.7459, 0.7068], ["N", 0.3081, 0.3931, 0.9584], ["O", 0.8332, 0.4225, 0.1804], ["O", 0.5077, 0.2853, 0.3137], ["O", 0.5696, 0.7439, 0.4128], ["O", 0.6726, 0.6174, 0.09], ["Y", 0.7123, 0.4383, 0.0101], ["Al", 0.5855, 0.8528, 0.3137], ["Al", 0.8226, 0.0055, 0.3542], ["Y", 0.6375, 0.179, 0.0897], ["O", 0.269, 0.2364, 0.5108], ["O", 0.0773, 0.3818, 0.1736], ["O", 0.4956, 0.1306, 0.7179], ["O", 0.5818, 0.8711, 0.6351], ["N", 0.489, 0.062, 0.1327], ["O", 0.5893, 0.3638, 0.1223], ["Al", 0.805, 0.5206, 0.7635], ["Al", 0.3547, 0.2832, 0.8484], ["O", 0.4421, 0.1949, 0.9415], ["O", 0.7943, 0.3709, 0.7481], ["Al", 0.5269, 0.6591, 0.0954], ["Y", 0.5417, 0.7581, 0.7903], ["Y", 0.861, 0.9177, 0.1158], ["Y", 0.6048, 0.2866, 0.7773], ["O", 0.7699, 0.0874, 0.4762], ["Y", 0.9671, 0.5299, 0.5251], ["O", 0.8949, 0.7212, 0.0955], ["O", 0.7247, 0.0192, 0.023]]}, "run_times": ["r²SCAN and HSE06 on the channel's crystal in our DFT code (8 atoms): 8 s on 16 vCPUs (Intel Xeon).", "melt, quench and vibrations of the glass with PET-MAD, 6 runs (107 atoms): 1,390 to 1,645 s each on 4 vCPUs (AMD EPYC).", "r²SCAN relaxation of the glass in our DFT code, 6 runs (107 atoms): 167 to 929 s each on 16 vCPUs (Intel Xeon).", "levels of the glass in our DFT code, once with HSE06 and twice with dielectric-dependent PBE0, 6 runs (107 atoms): 273 to 462 s each on 16 vCPUs (Intel Xeon).", "melt and quench of the insulator on the channel with PET-MAD, 10 runs (279 atoms): 945 to 4,989 s each on 16 vCPUs (AMD EPYC).", "r²SCAN relaxation of the stack in our DFT code, 10 runs (375 atoms): 290 to 683 s each on 16 vCPUs (Intel Xeon)."]}